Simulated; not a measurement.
{"formula": "K2MnF6", "space_group": "Fm-3m", "property": "band gap and magnetic moments under pressure", "method": {"name": "r²SCAN+U (U = 1.7 eV on Mn), from cells of slightly less and more volume with the shape and atoms relaxed, at 0 K", "program": "dft", "known_error": "In our tests of r²SCAN on nine mostly stiff crystals without moments, the gap's dE/d ln V was on average 1.0 eV from the measured one and its dE/dP 7 meV per GPa, though a soft crystal's error per GPa can be many times that, and those tests say nothing of a magnet's slopes."}, "notes": ["The remaining notes are on the crystal's structure and ground state.", "In our tests on five chlorides and bromides, the gap in r²SCAN with a U was up to 1.5 eV too narrow. We have tested no fluoride, whose gap may be several eV too narrow.", "r²SCAN+U can choose the wrong magnetic order, or give one to a crystal that really has none."], "caution": "Some of these results are doubtful; see the notes after them.", "values": {"gap_slope_with_pressure_meV_per_GPa": -11.2, "gap_slope_with_log_volume_eV": 0.27, "least_direct_gap_slope_with_log_volume_eV": 0.27, "log_moment_slope_with_log_volume": 0.03, "hydrostatic_bulk_modulus_GPa": 23.8}, "structure": {"cell": {"a": 8.123}, "sites": [["K", "8c", 0.25, 0.25, 0.25], ["Mn", "4a", 0, 0, 0], ["F", "24e", 0.2228, 0, 0]], "relaxed_in": "r²SCAN+U (U = 1.7 eV on Mn)", "starting_structure": "a calculated one from the Materials Project"}, "ground_state": {"method": "r²SCAN+U", "program": "dft", "energy_above_hull_meV_per_atom": 5, "band_gap_eV": 4.13, "magnetic_order": "antiferromagnetic", "kind_of_order_is_decided_in_this_method": false}, "notes_on_the_results": {"notes": ["With 2% less and more volume (steps of 0.02 in ln V), and the shape and atoms relaxed, in the same magnetic order, the pressure changes by +0.50 and −0.45 GPa, which is a bulk modulus of 23.8 GPa.", "The r²SCAN+U gap changes by −5 meV when squeezed and by +5 meV when stretched, so dE/d ln V is 0.27 eV and dE/dP is −11.2 meV per GPa.", "The gap stays direct, so the least direct gap has nearly the same slope.", "The integral of the spin density's size, which is 0.37 μB per atom, changes by −0.05% when squeezed and by +0.05% when stretched, so d ln m/d ln V is 0.03.", "A slope of under 1 eV in the volume is within the method's error, so even its sign is unsure.", "The remaining notes are on the crystal's structure and ground state.", "The crystal lies 5 meV per atom above another structure of this formula, one built by analogy with a form of K₂TcF₆, in space group P-3m1.", "The magnetic order is undecided, since the lowest states are too close to rank with confidence.", "The gap depends on the order: in r²SCAN+U and on the same k-points, another state, with a net moment of 3.0 μB per formula unit, has a gap that is 0.08 eV narrower."]}, "run_times": {"this_property": ["r²SCAN+U relaxation in a fixed cell, 5 runs (18 atoms, 150 k-points, spin-polarised): from 13 s to 15 s (both of those: 1 step) on 16 vCPUs (AMD EPYC), summing to 72 s.", "r²SCAN+U single point with band energies, 3 runs (18 atoms, 150 k-points, spin-polarised): from 11 s (bands at 16 k-points) to 14 s (bands at 27 k-points) on 16 vCPUs (AMD EPYC), summing to 36 s.", "Together these used 29 vCPU-minutes."]}}